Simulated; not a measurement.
{"fragment": "Si3H8", "formula": "Si3H8", "covered_by": "CH2CHCH2*, 6 in the cell, or 3.8 a nm²", "face": "PtSi(011)", "about": "Part of a network of reactions for the thermal atomic layer deposition of PtSi on itself. The slab was cut from the crystal at rev-vdW-DF2's lattice (a = 5.657, b = 3.626, c = 5.967 Å), and is 8.2 Å thick, with its lowest 50% of atoms held and Si outermost. In rev-vdW-DF2 it had the lowest surface energy of 37 endings of 9 low-index faces that aren't polar, each in its smallest cell, at chemical potentials midway between those of the film's equilibria with its two neighbouring solids. In rev-vdW-DF2's tests of this slab with Cl, CO and an adatom, a finer k-mesh than the energies' moved an energy of adsorption by up to 0.02 eV (1.4%), and more held layers by 0.11 eV (9.7%), where the percentages are of those energies' mean size.", "method": "Plane-wave PAW DFT in our DFT code. rev-vdW-DF2 made the structures and vibrations, from starts that learned potentials proposed, and r²SCAN+rVV10, optB88-vdW and RPBE are single points on those structures. optB88-vdW is close kin to rev-vdW-DF2, so their agreement shows little. RPBE has no dispersion, so it binds large fragments too weakly, to the slab and to each other. A star marks what is adsorbed. Energies are electronic, with no zero-point energy unless they say so. PET-MAD ran with D3 dispersion. The slab is Pt48Si48, with its lowest 48 atoms held, in a cell of 1.58 nm² by 27.5 Å, with a dipole correction. Its k-mesh is 2×2 shifted for structures and 2×2 shifted for energies, which are extrapolated from a Gaussian smearing of 0.2 eV. Each energy had a search for lower electronic states. rev-vdW-DF2's also tested for a magnet, and the other methods have spin only where it found one. In a bond or a structure the slab's atoms are marked (s) and the layer's (l), and z is from the slab's highest atom under the layer alone. Atoms count as bonded within 1.22 times the sum of their covalent radii plus 0.1 Å, and hollows of different stacking aren't told apart. Wavenumbers are with the slab held still, so by the reduced mass the stretch of a bond to one of its atoms is too low, by up to about half where that atom is much the lighter. The layer is held still too, so the stretch of a heavy atom's bond to one of its light atoms can be several times too low. The layer's copies are spectators, and whatever the equation names is added to them. Every structure has that same count, which stay whole on the slab but are arranged anew, and its energy is taken against the layer alone, as its own search arranged it, which needn't be the lowest way. What is added can squeeze the spectators into the rest of a small cell, which can cost more than on a wide face at this coverage. Only a metal atom that is added, bare or in a complex, may bond to spectators, and not if one of its ligands is their like. Any other bond to one counts as another species, and so as another step. Whether such a layer would form, or last at a process's temperature, isn't tested here.", "the_layer_alone_in_rev-vdW-DF2": {"copies_by_their_bonds": {"C to 1 Si": 4, "C to 1 Pt; C to 1 Si (×2)": 2}}, "known_errors": ["Against 9 binding energies of H, O and small molecules on Ru, Rh and Ir, derived from measurements, the mean absolute error was 0.33 eV (29% of the mean size) in rev-vdW-DF2, 0.49 (43%) in r²SCAN+rVV10, 0.33 (29%) in optB88-vdW and 0.29 (25%) in RPBE. In rev-vdW-DF2, all of them were too strong. RPBE's error is mostly that of NH₃ and two alkanes, which it binds too weakly or not at all. In rev-vdW-DF2, 7 differences between them of over 0.2 eV (0.61 on average) were 25% off, and 100% had the right sign. So rev-vdW-DF2 missed our pass mark (0.2 eV and 25%, with differences under 50% off and 85% right in sign). Trends between faces are barely tested. No measured case had a halogen, a precursor or a large ligand, or was on Mo or a compound.", "That check is of clean faces. Among spectators only two values were checked, water's binding among O on Ru and CO's barrier to burning among O on Rh (with 0.44 of a layer, against the measured 0.5), and the mean absolute error was 0.18 eV (20% of the mean size) in rev-vdW-DF2, 0.33 (37%) in r²SCAN+rVV10, 0.18 (21%) in optB88-vdW and 0.27 (30%) in RPBE. These are too few for a pass.", "A lower arrangement may exist. A fragment that is no step's reactant has seldom had such a start.", "Of 161 random states and tops on covered faces, a search twice as long from another seed found one lower by over 0.1 eV for 29 (18%), by 1.12 eV at most, and only a higher one for 25. It found one for 1 of the 2 that had none.", "In 14 random cases with no spin in the narrower cells, VASP's r²SCAN+rVV10 gave the saddles' heights over their two ends within 0.008 eV of this program's on average (1.0% of their mean size), and 0.04 eV at worst."], "search": "The learned potential PET-MAD relaxed 56 starts, and then 32 changes to the lowest. The starts brought the free molecule down onto the layer or into a hole in it, or took its poses from the clean face, so a lower form may lie behind a barrier. Another learned potential relaxed the lowest again. DFT relaxed 5 of the proposed structures.", "reaction": "Si3H8(g) → Si3H8*", "its_energy_eV": {"covered": {"rev-vdW-DF2": -0.48, "r²SCAN+rVV10": -0.49, "optB88-vdW": -0.66, "RPBE": 0.31, "range": "0.97 eV, 200% of their mean size (0.18 eV without RPBE)", "signs": "differ, but only by RPBE's"}, "clean": {"rev-vdW-DF2": -0.48, "r²SCAN+rVV10": -0.51, "optB88-vdW": -0.59, "RPBE": 0.3}}, "rise_from_the_clean_face_eV": {"rev-vdW-DF2": 0.0, "r²SCAN+rVV10": 0.03, "optB88-vdW": -0.06, "RPBE": 0.01, "range": "0.09 eV, of values near zero (0.09 eV without RPBE)", "signs": "too near zero to tell"}, "in_rev-vdW-DF2": {"bonded": "it lies clear of the slab", "bonded_on_the_clean_face": "no bond to the slab", "bonds_to_the_slab_Å": "none, and the nearest contact is 3.64 Å", "own_bonds_Å": {"Si1–H2": 1.5, "Si1–H3": 1.5, "Si1–H4": 1.5, "Si1–Si5": 2.35, "Si5–H6": 1.5, "Si5–H7": 1.5, "Si5–Si8": 2.35, "Si8–H9": 1.5, "Si8–H10": 1.49, "Si8–H11": 1.49}, "bader_charge_e": -0.01, "bader_charges_e": {"Si1": 1.91, "Si5": 1.28, "Si8": 1.96}, "work_function_eV": {"the_layer_alone": 4.15, "with_it": 4.18}, "wavenumbers_cm-1": "32 40 42 54 67 82 110 138 189 325 375 417 419 450 543 569 679 685 840 856 899 911 915 919 923 2125 2130 2140 2145 2150 2151 2157 2168", "to_the_nearest_spectators_Å": ["H2–H(l) 2.25", "H10–H(l) 2.35", "H3–H(l) 2.36"], "structure_Å": "Si1 0.00 0.00 3.64; H2 -1.48 -0.05 3.47; H3 0.44 -1.33 4.17; H4 0.63 0.21 2.30; Si5 0.65 1.67 5.16; H6 0.32 3.02 4.60; H7 -0.14 1.51 6.42; Si8 2.93 1.48 5.66; H9 3.10 0.38 6.65; H10 3.73 1.12 4.45; H11 3.48 2.74 6.24; H(l) -3.44 0.00 2.36; H(l) 4.17 1.60 2.19; H(l) 2.41 -2.58 3.81"}, "run_times": ["a search for a fragment's layers with the learned potential PET-MAD (208 atoms): 12,442 s on 16 vCPUs (AMD EPYC).", "anneals by molecular dynamics, and relaxations with a learned potential, and not DFT (144 atoms): 141 s on one shared H100.", "relaxations with a learned potential, and not DFT, 2 runs (144 to 155 atoms): 2 s each on one shared H100.", "rev-vdW-DF2 relaxation of a slab in our DFT code, 9 runs (144 to 155 atoms): 298 to 1,239 s each on 16 vCPUs (AMD EPYC, Intel Xeon).", "rev-vdW-DF2 single point on a slab in our DFT code, with a search for lower electronic states, 3 runs (144 to 155 atoms): 88 to 585 s each on 16 vCPUs (AMD EPYC, Intel Xeon).", "a search for a fragment's poses with the learned potential PET-MAD (107 atoms): 632 s on 16 vCPUs (AMD EPYC).", "a search for a fragment's poses among spectators with the learned potential PET-MAD (155 atoms): 994 s on 16 vCPUs (AMD EPYC).", "r²SCAN+rVV10 single point on a slab in our DFT code, with a search for lower electronic states, 2 runs (144 to 155 atoms): 235 to 264 s each on 16 vCPUs (AMD EPYC, Intel Xeon).", "optB88-vdW single point on a slab in our DFT code, with a search for lower electronic states, 2 runs (144 to 155 atoms): 78 to 92 s each on 16 vCPUs (AMD EPYC, Intel Xeon).", "RPBE single point on a slab in our DFT code, with a search for lower electronic states, 2 runs (144 to 155 atoms): 64 to 71 s each on 16 vCPUs (AMD EPYC, Intel Xeon).", "rev-vdW-DF2 force constants of an adsorbate by finite differences in our DFT code, 2 runs (155 atoms): 928 to 1,500 s each on 16 vCPUs (Intel Xeon)."]}